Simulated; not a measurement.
{"formula": "Sr4Al6O12S", "space_group": "I-43m", "property": "elastic stiffness", "method": {"name": "r²SCAN, from the stresses under strains of about 1% with the atoms relaxed, at 0 K", "program": "dft", "known_error": "In our tests of r²SCAN on semiconductors and insulators without moments, the bulk modulus was typically 6% from the measured one (167 crystals), and the shear modulus 4%, mostly too high (57)."}, "notes": ["The constants are the independent ones, in Voigt's notation.", "The first three moduli are a polycrystal's, as Hill's means of Reuss's and Voigt's bounds, and they give the sound speeds and the Debye temperature. The hydrostatic bulk modulus is a single crystal's, in the limit of zero pressure. The minimum conductivity is Cahill's estimate of what vibrations alone would carry in the same solid fully disordered, at high temperature, and isn't the crystal's.", "An elastically stable crystal can still have unstable vibrations.", "The remaining notes are on the crystal's structure and ground state.", "The gap in r²SCAN is typically 20 to 30% too narrow, by our tests."], "values": {"bulk_modulus_GPa": 89.0, "shear_modulus_GPa": 32.7, "young_modulus_GPa": 87.3, "poisson_ratio": 0.34, "elastically_stable": true, "elastic_constants_GPa": {"C11": 123, "C12": 72.3, "C44": 38.9}, "density_g_per_cm3": 3.07, "hydrostatic_bulk_modulus_GPa": 89.0, "bulk_modulus_bounds_GPa": [89.0, 89.0], "shear_modulus_bounds_GPa": [31.9, 33.4], "universal_anisotropy_index": 0.22, "bulk_over_shear_modulus": 2.73, "young_moduli_along_x_y_z_GPa": [68.8, 68.8, 68.8], "linear_compressibilities_along_x_y_z_per_TPa": [3.74, 3.74, 3.74], "longitudinal_sound_speed_km_per_s": 6.57, "transverse_sound_speed_km_per_s": 3.26, "mean_sound_speed_km_per_s": 3.66, "debye_temperature_K": 421, "minimum_lattice_thermal_conductivity_W_per_m_K": 1.1}, "structure": {"cell": {"a": 9.273}, "sites": [["Sr", "8c", 0.1848, 0.1848, 0.1848], ["Al", "12d", 0.25, 0.5, 0], ["O", "24g", 0.1522, 0.1522, 0.4474], ["S", "2a", 0, 0, 0]], "relaxed_in": "r²SCAN", "starting_structure": "a calculated one from the Materials Project"}, "ground_state": {"method": "r²SCAN", "program": "dft", "energy_above_hull_meV_per_atom": 9, "magnetic_order": "none"}, "run_times": {"this_property": ["r²SCAN relaxation in a fixed cell for the elastic constants, 3 runs (23 atoms, 4×4×4 k-mesh): from 5 s (1 step) to 1.7 min (7 steps) on 16 vCPUs, summing to 2.7 min."]}}